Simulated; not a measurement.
{"formula": "YAl3(BO3)4", "space_group": "R32", "property": "point defect", "of": {"defect": "Mg on Y's site"}, "method": {"name": "r²SCAN supercell at one k-point, searched from several starting structures in PBEsol, relaxed in VASP, given its energies by single points in our DFT code, corrected for its size, and set against HSE06's band edges", "program": "VASP 6.6.1 for the supercells' structures, with our DFT code for their energies, our DFT code for the band edges and the permittivity, and pydefect 0.10.1 for the correction", "known_error": "Twenty-four acceptors' levels were 0.26 eV from measured ones on average, and mostly too deep, and localised holes were up to 0.8 eV too deep; formation energies were 0.5 eV off for Schottky and Frenkel pairs, nearly all in halides, and a like calculation of neutral oxygen vacancies was 0.8 eV off. All those tests but the oxygen vacancies' had VASP's energies for the supercells, and not our DFT code's. The cells weren't relaxed again in our DFT code, which would usually change the energies only slightly. A capture's relaxation and emission peak are more sensitive to that."}, "notes": ["Charges from +1 to −1 were calculated, in a supercell of 120 atoms whose images lie 11.0 Å apart. There, at one mean-value k-point, away from Γ, VASP relaxed eight defect structures with PBEsol, and then, with r²SCAN, the best at each charge that the defect held. A relaxation stops, often at its first step in the second functional, once it is predicted to gain under 4 meV more in the first or 8 meV in the second, and that gain is counted. One that runs out of steps may have up to 50 meV left. The size correction (after Kumagai and Oba) uses a static permittivity of 9.8 to 10.9 by axis.", "The remaining notes are on the crystal's structure and ground state.", "The gap in r²SCAN is typically 20 to 30% too narrow, by our tests."], "caution": "Some of these results are doubtful; see the notes after them.", "values": {"host_band_gap_eV": 7.37, "stable_charges": [0, -1], "further_charges_may_be_stable": true, "transition_levels": [{"charges": "0/-1", "above_valence_band_eV": 1.34, "below_conduction_band_eV": 6.03, "kind": "hole localised at the defect"}], "formation_energy_with_fermi_level_at_valence_band_top_eV": {"0": 1.75, "-1": 3.09}, "formation_energy_with_fermi_level_in_mid_gap_eV": -0.59, "growth_for_these_energies": {"favours_the_defect": "most", "chemical_potentials_from_elements_at_0_K_eV": {"Mg": -5.27, "Y": -9.03}, "in_equilibrium_with": ["O₂ gas at 1000 K and 1 bar", "solid Al₈O₅(BO₄)(BO₃)₃", "solid MgB₄O₇ from the Materials Project", "solid MgAlBO₄ from the Materials Project"]}, "unpaired_electrons": {"0": 1, "-1": 0}, "capture_of_a_carrier": {"charge_before": 0, "captures": "electron", "zero_phonon_line_eV": 6.03, "relaxation_energy_eV": 1.34, "mean_phonon_energy_meV": 101, "huang_rhys_factor": 13.2, "classical_barrier_to_nonradiative_capture_eV": 4.11, "emission_peak_if_radiative_eV": 4.69, "emission_width_at_300_K_eV": 0.88}}, "structure": {"cell": {"a": 9.286, "c": 7.225}, "sites": [["Y", "3a", 0, 0, 0], ["Al", "9d", 0.4442, 0, 0], ["B", "3b", 0, 0, 0.5], ["B", "9e", 0.557, 0, 0.5], ["O", "9e", 0.1488, 0, 0.5], ["O", "9e", 0.4087, 0, 0.5], ["O", "18f", 0.0331, 0.816, 0.1881]], "relaxed_in": "r²SCAN", "starting_structure": "a calculated one from the Materials Project"}, "ground_state": {"method": "r²SCAN", "program": "our DFT code", "energy_above_hull_meV_per_atom": 0, "magnetic_order": "none"}, "notes_on_the_results": {"notes": ["Aligned by the mean electrostatic potential, HSE06's valence-band top lies 0.94 eV below r²SCAN's, and its conduction-band bottom 0.32 eV above r²SCAN's, whose gap is 6.11 eV with the supercell's settings. Unless it is said below, a deep level stays put while those edges move, so its depth changes by that edge's shift.", "The formation energies and levels are from single points in our DFT code with r²SCAN, at the same k-point, on the structures that VASP relaxed: the perfect cell's and the defect's at charges of 0 and −1, and also as the trapped hole distorts it. The elements' energies are our DFT code's too, as the chemical potentials are. The structures, the spins, the orbitals that decide which states count and the relaxation that follows a capture are VASP's. So are r²SCAN's own gap and band edges above, and the energy by which the perfect crystal traps a carrier, which therefore compares only roughly with the energies here.", "At the level (0/−1) the hole is localised on a single O (one with 1 Al, 1 B and 1 Mg neighbours). Its energy is taken from the orbital that it empties, in the distorted cell with that orbital filled, since r²SCAN would spread it out, and moves with the valence-band top from r²SCAN to HSE06. It isn't known whether the defect can turn positive, since no starting structure put a second hole into the first one's distortion.", "At a charge of −1, it has 6 O at 2.24 Å, where Y had 6 O at 2.32 Å. At a charge of 0 the defect has the localised hole. 73% of its orbital is on one O, with 13% in all on two more O nearby. The first O's bond to B, of 1.36 Å, lengthens by 0.05 Å, its bond to Al, of 1.86 Å, lengthens by 0.08 Å, and its bond to Mg, of 2.24 Å, lengthens by 0.46 Å. The O moves 0.23 Å relative to those neighbours.", "At a charge of 0 the defect can capture an electron from the conduction-band bottom, which frees 6.03 eV. The atoms then move, by 2.3 amu^½ Å in mass-weighted distance, and give 1.34 eV to phonons, so the emission peaks at 4.69 eV. Of that relaxation, 0.40 eV is the correction for the cell's size, mostly for the ions' polarisation beyond it. The motion and its forces are only those within the cell. By the forces that set off that motion, the phonons' mean energy is 101 meV, and so the Huang–Rhys factor is 13. That makes the band 0.87 eV wide at half its height in the cold, and 0.88 eV at 300 K. The two states' parabolas cross 4.1 eV up, which is the classical barrier to capture without light. Any error in HSE06's gap passes into these energies. Stiff modes rule the phonons' mean energy, so the Huang–Rhys factor is a lower bound. The electron is taken from its band's edge, though by this method it first traps itself in this crystal, by 1.07 eV, which would lower the zero-phonon line by as much. In our tests in GaN, this method's emission peaks were 0.15 to 0.9 eV too low.", "By this method a hole also traps itself in the perfect crystal, by 1.00 eV, so no more than the rest of its depth binds it to the defect.", "O₂ is taken as no richer than at 1000 K and 1 bar, and all else is at 0 K. With the Fermi level less than 4.28 eV below the conduction-band bottom its energy is below zero, so it would form until it had pushed the Fermi level back.", "Only the nearest neighbours are listed, so longer bonds may be left out. HSE06 often makes so wide a gap too narrow, by a few tenths of an eV or, in the widest, by over 2 eV, so levels may lie further from one edge or both than is given, and one just inside the true gap may be missed. The edges' error also passes into the formation energies of charged states, and of those with a shallow or localised carrier."]}, "run_times": {"this_property": ["Our DFT code, r²SCAN single point, 5 runs: from 9 s (20 atoms, 4×4×4 k-mesh) to 71 s (120 atoms, 1 k-point, spin-polarised) on 4 vCPUs, summing to 3.2 min.", "Our DFT code, HSE06 single point with band energies (20 atoms, 28 k-points, bands at 4 k-points): 42 s on 16 vCPUs (AMD EPYC).", "Our DFT code, r²SCAN single point with band energies, 2 runs (20 atoms, 100 k-points): 10 s (bands at 4 k-points) and 17 s (bands at 16 k-points) on 4 vCPUs.", "Our DFT code, r²SCAN DFPT Γ-point phonons, permittivity and Born charges with their ground state (20 atoms, 4×4×4 k-mesh, further k-points of its own for the field's response): 20 s on 16 vCPUs (AMD EPYC).", "pydefect, finite-size charge corrections, 15 runs: 2 to 4 s each on 4 vCPUs, summing to 36 s.", "Its runs, timed or not, include those on the perfect crystal, and any on an element, but not those behind its hull of competing phases."]}}